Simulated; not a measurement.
{"formula": "LuCuSi", "space_group": "P6_3/mmc", "property": "surface energy and work function", "of": {"face": "(0 0 0 1)", "terminations": ["CuSi, with Lu at 1.82 Å beneath it as cut", "Lu, with CuSi at 1.82 Å beneath it as cut"]}, "method": {"name": "r²SCAN on a slab", "program": "dft", "known_error": "In our r²SCAN tests, work functions were 0.2 eV too low on average and up to 0.7 (37 faces of 16 crystals), and five elements' mean surface energies within 21% of measurement; compounds' are untested."}, "notes": ["The surface stress is rough: in our test on one face of a metal, it went from 0.8 to 1.9 N/m with the mesh and the thickness.", "The cut breaks 21.0 Lu–Cu (2.97 Å), 21.0 Lu–Si (2.97 Å) and 7.0 Lu–Lu (3.64 Å) bonds per nm², for the two new faces together.", "The slab's two sides differ, so its energy and stress are their means, and any pair of numbers is in the order of the terminations.", "The slab is bare and stoichiometric. A learned potential (PET-OMat) chose its cut and starting positions, from which r²SCAN relaxed it, with its middle held. A reconstruction may have been missed, and no other thickness was tried."], "values": {"mean_surface_energy_J_per_m2": 1.9, "work_function_eV": [4.97, 3.4], "mean_tensile_surface_stress_averaged_over_directions_N_per_m": 1.4, "outer_atoms_move_out_from_slab_middle_A": [{"Cu": -0.07, "Si": -0.19}, {"Lu": -0.04}]}, "structure": {"cell": {"a": 4.066, "c": 7.275}, "sites": [["Lu", "2a", 0, 0, 0], ["Cu", "2c", "1/3", "2/3", 0.25], ["Si", "2d", "1/3", "2/3", 0.75]], "relaxed_in": "r²SCAN", "starting_structure": "a measured one from the Crystallography Open Database", "slab": {"atoms": 12, "thickness_A": 14.5, "surface_cell": {"a": 4.07, "b": 4.07, "gamma": 120.0}}}, "ground_state": {"method": "r²SCAN", "program": "dft", "energy_above_hull_meV_per_atom": 0, "magnetic_order": "none"}, "notes_on_the_results": {"notes": ["Another cut of this face gives 1.77 J/m²."]}, "run_times": {"this_property": ["The learned potential PET-OMat, first guess at the structure, which DFT may not use (6 atoms): 15 s on 4 vCPUs (AMD EPYC).", "The learned potential PET-OMat, screening and relaxations of candidate slabs, 3 runs (at most 112 atoms): from 40 s (1 face) to 6.1 min (13 faces) on 16 vCPUs (AMD EPYC), summing to 8.1 min.", "r²SCAN relaxation in a fixed cell, 5 runs (cell with vacuum): from 20 s (12 atoms, 81 k-points, 6 steps) to 96 s (30 atoms, 36 k-points, 6 steps) on 16 vCPUs, summing to 5.2 min.", "r²SCAN single point, 5 runs: from 29 s (12 atoms, 1,008 k-points) to 1.7 min (30 atoms, 84 k-points, cell with vacuum) on 16 vCPUs (Intel Xeon), summing to 6.5 min.", "r²SCAN single point, 4 runs: from 20 s (6 atoms, 1,764 k-points) to 2.7 min (6 atoms, 2,184 k-points) on 4 vCPUs (Intel Xeon), summing to 5.2 min.", "Together these used 5.6 vCPU-hours.", "These runs were for 5 cuts of its faces together."]}}